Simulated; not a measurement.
{"formula": "KOH", "space_group": "P2_1/c", "property": "elastic stiffness", "method": {"name": "r²SCAN, from the stresses under strains of about 1% with the atoms relaxed, at 0 K", "program": "dft", "known_error": "In our tests of r²SCAN on semiconductors and insulators without moments, the bulk modulus was typically 6% from the measured one (167 crystals), and the shear modulus 4%, mostly too high (57)."}, "notes": ["The constants are the independent ones, in Voigt's notation, with x along a and y in the plane of a and b.", "The first three moduli are a polycrystal's, as Hill's means of Reuss's and Voigt's bounds, and they give the sound speeds and the Debye temperature. The hydrostatic bulk modulus is a single crystal's, in the limit of zero pressure. The minimum conductivity is Cahill's estimate of what vibrations alone would carry in the same solid fully disordered, at high temperature, and isn't the crystal's.", "An elastically stable crystal can still have unstable vibrations.", "The remaining notes are on the crystal's structure and ground state.", "The gap in r²SCAN is typically 20 to 30% too narrow, by our tests."], "caution": "Some of these results are doubtful; see the notes after them.", "values": {"bulk_modulus_GPa": 29.6, "shear_modulus_GPa": 10.7, "young_modulus_GPa": 28.5, "poisson_ratio": 0.34, "elastically_stable": true, "elastic_constants_GPa": {"C11": 36.5, "C12": 23.3, "C13": 18.8, "C22": 53.3, "C23": 23.2, "C33": 52.3, "C44": 24.1, "C55": 10.0, "C66": 20.5, "C15": 7.6, "C25": 0.3, "C35": -12.3, "C46": -1.8}, "density_g_per_cm3": 2.29, "hydrostatic_bulk_modulus_GPa": 28.9, "bulk_modulus_bounds_GPa": [28.9, 30.3], "shear_modulus_bounds_GPa": [5.3, 16.0], "universal_anisotropy_index": 10, "bulk_over_shear_modulus": 2.78, "young_moduli_along_x_y_z_GPa": [8.7, 35.4, 11.2], "linear_compressibilities_along_x_y_z_per_TPa": [22.2, 6.52, 5.97], "longitudinal_sound_speed_km_per_s": 4.38, "transverse_sound_speed_km_per_s": 2.16, "mean_sound_speed_km_per_s": 2.42, "debye_temperature_K": 302, "minimum_lattice_thermal_conductivity_W_per_m_K": 0.85}, "measured": ["Measured on KOH (α, P21/m): density 2.12 g/cm³ (298 K).", "Measured on KOH (P21/m): density 2.1 g/cm³ (specific gravity)."], "structure": {"cell": {"a": 5.607, "b": 3.966, "c": 7.843, "beta": 110.81}, "sites": [["K", "4e", 0.2202, 0.2486, 0.4307], ["O", "4e", 0.2889, 0.7309, 0.1992], ["H", "4e", 0.4319, 0.6128, 0.733]], "relaxed_in": "r²SCAN", "starting_structure": "a measured one, of the deuterated compound, from the Crystallography Open Database"}, "ground_state": {"method": "r²SCAN", "program": "dft", "energy_above_hull_meV_per_atom": 0, "magnetic_order": "none"}, "notes_on_the_results": {"notes": ["The crystal is so anisotropic that its polycrystal's shear modulus, and what follows from that, is only a rough guide."]}, "run_times": {"this_property": ["r²SCAN relaxation in a fixed cell for the elastic constants, 9 runs (12 atoms, 120 k-points): from 5 s (1 step) to 13 s (4 steps) on 16 vCPUs (AMD EPYC), summing to 78 s."]}}